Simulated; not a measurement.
{"formula": "DyMn6Sn6", "space_group": "P6/mmm", "property": "altermagnetism and spin splitting", "method": {"name": "r²SCAN", "program": "our DFT code", "known_error": "Its classing of a given order agreed with a second analysis for all 137 antiferromagnets in our tests, so it is as sure as the calculated order and structure."}, "notes": ["The class leaves out the moments of the 4f electrons that are held in the core, and so holds only while those have no order of their own.", "The values leave out spin–orbit coupling.", "The remaining notes are on the crystal's structure and ground state.", "Dy is calculated as trivalent, with its 4f electrons held in the core, so their moment and levels are left out. Its PAW file is pslibrary's, regenerated with an added f projector that was set by agreement with VASP.", "The ground state's values with spin–orbit coupling are our DFT code's without it, plus the changes that VASP finds in r²SCAN, since our DFT code can't add it with our PAW files that hold 4f electrons in the core.", "r²SCAN can give a metal moments that are too large, or that the real one lacks, and can choose the wrong order.", "r²SCAN's large moments on Mn made several metals' volumes over 5% too large in our tests."], "caution": "The crystal's structure or ground state is in some doubt; see the notes after the results.", "values": {"is_altermagnet_without_4f_moments": false, "largest_spin_moment_within_a_sphere_without_4f_moments_μB": 3.65, "best_other_order_less_best_altermagnet_meV_per_magnetic_atom": -82}, "structure": {"cell": {"a": 5.649, "c": 9.076}, "sites": [["Dy", "1a", 0, 0, 0], ["Mn", "6i", 0.5, 0, 0.247], ["Sn", "2c", "1/3", "2/3", 0], ["Sn", "2d", "1/3", "2/3", 0.5], ["Sn", "2e", 0, 0, 0.3385]], "relaxed_in": "r²SCAN", "starting_structure": "a calculated one from the Materials Project"}, "ground_state": {"method": "r²SCAN", "program": "our DFT code", "energy_above_hull_meV_per_atom": 4, "magnetic_order_without_4f_moments": "antiferromagnetic", "kind_of_order_is_decided_in_this_method": false}, "notes_on_the_results": {"notes": ["In the calculated order, spins are opposed in 1/3 of the Mn–Mn pairs at 2.82 Å. The real crystal's pattern can be another.", "It isn't an altermagnet, since a translation takes one spin's atoms to the other's, which makes the two spins' bands the same at every k-point. Of the orders that were searched, the best altermagnet lies 82 meV per Mn higher. That compares the best order of each sort on the structure and k-points of the search's rougher runs, and so leaves out what each gains by relaxing.", "The remaining notes are on the crystal's structure and ground state.", "The magnetic order is undecided, since the lowest states are too close to rank with confidence.", "In its magnetic order, a distortion strains the crystal by up to 0.5% and shifts atoms by up to 0.03 Å, which is averaged out in the structure that is given."]}}